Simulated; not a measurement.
{"formula": "Ba4YNp3O12", "space_group": "C2/m", "property": "magnetic ground state among collinear orders", "method": {"name": "r²SCAN", "program": "dft", "known_error": "On compounds of Ce, Yb and the actinides in our tests, it told rightly whether a magnet has a net moment or is an antiferromagnet in 29 of 41, and gave moments to 30 of 43 that have no magnetic order."}, "notes": ["The moments are spins alone, and a site's is that within a sphere whose radius is about 0.4 of its atom's shortest bond.", "A label such as Np2 counts that element's sites, in the structure's order.", "The values with spin–orbit coupling rest on a further run, with no atom moved and the spins started along c. All the others leave it out. A small change in an actinide's spin doesn't show that the coupling matters little.", "A partly filled 5f shell has several states in r²SCAN, and a calculation can end in one that is up to 0.1 eV per atom above the lowest, with another gap and another ranking of the magnetic orders. An order of the 5f electrons can distort a crystal far more here than it really does: in our tests it strained a cubic one by 3.5%.", "The moments on neptunium are the spins alone, without the orbital moment, which opposes the spin and is usually as large or larger. The real moments on neptunium, and their order, may be quite different, or they may vanish.", "r²SCAN puts the filled 5f levels of neptunium too high and the empty ones too low, so the real gap may be much wider than r²SCAN's, as it was by 1.5 to 2 eV in our tests of three dioxides.", "With spin–orbit coupling a gap in r²SCAN is usually too narrow, so it needn't be nearer the real one than the gap without."], "caution": "Some of these results are doubtful; see the notes after them.", "structure": {"cell": {"a": 8.691, "b": 12.443, "c": 7.581, "beta": 124.84}, "sites": [["Ba", "2a", 0, 0, 0], ["Ba", "2b", 0, 0.5, 0], ["Ba", "4f", 0.25, 0.25, 0.5], ["Y", "2c", 0, 0, 0.5], ["Np", "2d", 0, 0.5, 0.5], ["Np", "4e", 0.25, 0.25, 0], ["O", "4g", 0, 0.2849, 0], ["O", "4i", 0.2932, 0, 0.5625], ["O", "8j", 0.0899, 0.1282, 0.7498], ["O", "8j", 0.1584, 0.3774, 0.7422]], "relaxed_in": "r²SCAN", "starting_structure": "a calculated one from the Alexandria database"}, "values": {"magnetic_order": "ferrimagnetic", "kind_of_order_is_decided_in_this_method": false, "net_moment_μB_per_formula_unit": 2.0, "magnetisation_T": 0.069, "site_moments_μB": {"Np2": [2.52, -2.52], "Np1": 1.8, "O4": -0.02, "O2": -0.05}, "with_spin_orbit": {"sizes_of_spin_moments_μB": {"Np": {"from": 1.67, "to": 2.39}}, "net_spin_moment_μB_per_formula_unit": 1.89}, "without_it_on_the_same_k_points": {"sizes_of_spin_moments_μB": {"Np": {"from": 1.8, "to": 2.54}}, "net_spin_moment_μB_per_formula_unit": 2.0}, "list_of_orders_from_another_structure_or_filling": [{"order": "spins opposed in none of the Np2–Np2 pairs at 4.34 Å and half of the Np1–Np2 pairs at 4.40 Å", "energy_meV_per_magnetic_atom": -1.8}, {"order": "spins opposed in all of the Np2–Np2 pairs at 4.34 Å and none of the Np1–Np2 pairs at 4.40 Å", "energy_meV_per_magnetic_atom": -0.3}, {"order": "parallel spins", "energy_meV_per_magnetic_atom": 0}, {"order": "the ground state's order (spins opposed in all of the Np2–Np2 pairs at 4.34 Å and half of the Np1–Np2 pairs at 4.40 Å)", "energy_meV_per_magnetic_atom": 1.2}, {"order": "spins opposed in all of the Np2–Np2 pairs at 4.34 Å and all of the Np1–Np2 pairs at 4.40 Å", "energy_meV_per_magnetic_atom": 7.4}]}, "ground_state": {"method": "r²SCAN", "program": "dft", "energy_above_hull_meV_per_atom": 21}, "notes_on_the_results": {"notes": ["By their coarse meshes of k-points, the list's energies can be several meV off.", "The runs in the list of orders had another structure, spin state or filling of the orbitals than the ground state, so their energies don't measure the coupling of its spins.", "The crystal's relaxation moved far from the starting structure.", "The crystal's relaxation began in space group Im-3m with 20 atoms in the primitive cell, and didn't keep that symmetry.", "The magnetic order is undecided, since most of the net moment is that of Np spins, alone or in chains or layers, on which the other spins' couplings largely cancel, and no order was obtained that differs only in that these alternate. The values are for the one that ends lowest. Spins are opposed in all of the Np2–Np2 pairs at 4.35 Å and in half of the Np1–Np2 pairs at 4.40 Å. The pairs that O bridges at over 140° are Np–O–Np at 4.35 Å (157°), all opposed; and Np–O–Np at 4.40 Å (163°), half opposed.", "This is the lowest state found from 19 collinear starts. The list's distances and energies, per Np, are from rougher runs with fewer k-points, on one structure close to the final one. With the two compared states relaxed and with the full k-points, this state lies 2.1 meV per Np below parallel spins. The order that is lowest in the list ends 1.4 meV per Np above this one. The list leaves out further states, from +9.8 up.", "The starting structure's symmetry leaves electrons in a partly filled degenerate level, so strains that split it were tried too, and led to this state.", "Parallel spins gain 509 meV per Np on leaving the crystal's symmetry, under which the electrons share a degenerate level's orbitals equally. That comes from filling some of those orbitals rather than others, together with the distortion, and mostly from the filling if the atoms hardly move. The comparison of the orders allows for it.", "Spin–orbit coupling, which the search of orders leaves out, splits an f shell's levels by itself, so the real crystal may gain nothing by distorting."]}}